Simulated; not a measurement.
{"formula": "PdGeS", "space_group": "Pca2_1", "property": "band gap", "method": {"name": "HSE06, without phonons or spin–orbit coupling, but for the values that name the coupling", "program": "dft", "known_error": "In our tests on nine compounds of Pd, Pt or Ir without moments, none an oxide, fluoride or chloride, HSE06 missed the measured gap by 0.3 eV on average, either way."}, "notes": ["HSE06's band edges were sought on its k-mesh, at points where the ground state's bands lie at or near their edges, and where its own levels pointed to a narrower gap. So a place that symmetry doesn't fix is usually taken from those bands, and is only rough.", "Coordinates of k are in the reciprocal axes of the conventional cell."], "values": {"band_gap_eV": 0.47, "gap_type": "indirect", "valence_top_at": "near k = (0.43, 0.39, 0)", "conduction_bottom_at": "near k = (0.39, 0.5, 0.36)", "least_direct_gap_eV": 0.91, "least_direct_gap_at": "near k = (0.38, 0.5, 0.35)", "band_gap_with_spin_orbit_eV": 0.46}, "structure": {"cell": {"a": 5.909, "b": 5.969, "c": 5.872}, "sites": [["Pd", "4a", 0.0041, 0.2496, 0], ["Ge", "4a", 0.1089, 0.367, 0.3905], ["S", "4a", 0.1153, 0.8616, 0.1113]], "relaxed_in": "r²SCAN", "starting_structure": "a calculated one, made by putting other elements into a structure from the Materials Project or the Crystallography Open Database and relaxing it with the learned potential PET-OMat"}, "ground_state": {"method": "r²SCAN", "program": "dft", "energy_above_hull_meV_per_atom": 0, "band_gap_eV": 0.27, "magnetic_order": "none"}, "notes_on_the_results": {"notes": ["The gap with spin–orbit coupling is HSE06's, less the 0.01 eV that the coupling takes from the gap in r²SCAN on this structure."]}, "run_times": {"this_property": ["HSE06 single point with band energies, 4 runs (12 atoms, 5×5×5 k-mesh): from 78 s (bands at 17 k-points) to 90 s (bands at 18 k-points) on 16 vCPUs (AMD EPYC), summing to 5.5 min.", "HSE06 single point (12 atoms, 5×5×5 k-mesh): 87 s on 16 vCPUs (AMD EPYC).", "r²SCAN+SOC single point with band energies (12 atoms, 96 k-points, with a search for the band edges over many further k-points): 53 s on 16 vCPUs (AMD EPYC).", "Together these used 2.1 vCPU-hours.", "Of these, the runs added for a study of the band edges with spin–orbit coupling (methods run: r²SCAN+SOC) used 14 vCPU-minutes.", "A calculation may also rest on runs that weren't added for it."]}}